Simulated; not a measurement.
{"formula": "MnGeO3", "space_group": "R-3", "property": "barrier to an ion's migration", "of": {"ion": "O", "charge": -2, "mechanism": "vacancy", "path": "the easiest"}, "method": {"name": "r²SCAN+U (U = 1.7 eV on Mn) in a supercell, on paths from nudged elastic bands in the learned potential PET-OMat", "program": "The DFT code, with UPET 0.3.1 and ASE 3.30 for the paths", "known_error": "For doubly charged ions in magnets we have compared only two barriers with measurements, and r²SCAN+U was within the measured range for Co in CoO, and 0.4 eV above it for Ni in NiO, where half of that came from a saddle that ended in a higher electronic state."}, "notes": ["The barrier is the least energy, above the lowest form of one isolated vacancy, at which the hops that were found join into an endless path. The energy to make the vacancy, its binding to other defects, and zero-point motion are left out.", "The potential's own figures come from structures that the learned potential PET-OMat relaxed and DFT didn't. The potential was trained on PBE, and has no notion of charge.", "The limiting hop is that of DFT's path, and needn't be the one that sets the potential's own barrier.", "Within one search, any second potential only recalculates the energies, with no atom moved, and its figures aren't given here.", "The search follows a limited number of forms and hops, and can miss a lower path.", "Fixed settings of the search for hops, unless a run says otherwise: BFGS relaxes the defect's forms to 0.015 eV/Å or for 150 steps, whichever comes first. Each hop is first relaxed halfway along, in up to 5 of the roomiest ways past the atoms in between. Only hops that may bear on a barrier, and a few more, get a band, by one of those ways. Another way gets one only if its middle lies below that band's top, so a lower way can be missed. A band starts with 5 to 9 images between its ends, and has springs of 1 eV/Å² and the improved tangent. FIRE moves it to 0.3 eV/Å or for 25 steps, and then, with its top image climbing and looser limits for the others, to 0.04 eV/Å or for 80 steps. A band that passes a resting place is split there. A top image that hasn't settled is then moved on its own, by BFGS. A hop is given up if its ends relax to other places, if over 0.12 eV/Å is left on its top image, or if an atom jumps over 2.2 Å between images. In a larger cell BFGS relaxes each form and saddle to 0.01 eV/Å or for 110 steps, with a saddle kept from moving along its unstable mode, or along its band if none is found. It counts as lost there if its fastest atom's distance to one of its 4 nearest neighbours changes by over 0.3 Å. Any band still running 120 minutes into the search is stopped, and so is any relaxation at 180 minutes.", "Fixed settings of the denser bands in PET-OMat: up to 12 hops that still have no saddle, and may decide the easiest path or the barrier that was asked for, get such bands from two starts, and keep the lower. Those have 7 to 35 images between their ends, whatever number the run has set, and springs of 5 eV/Å². FIRE moves them whole for up to 250 steps, and only then do their top images climb, by BFGS. They are given up 220 minutes into the search, and in this potential the search's other two limits on time are 180 minutes longer than usual.", "Fixed settings of DFT's correction of a hop: it takes up to 10 quasi-Newton steps, which start from the potential's force constants and move no atom over 0.2 Å. They end once the next is predicted to change the energy by under 0.02 eV, or 0.06 after the last that is allowed, and that change is added. A saddle whose first forces reach 0.15 eV/Å (rms) is also tested by a step off it, if any step is left.", "The remaining notes are on the crystal's structure and ground state.", "The measured crystal that matches it was made under high pressure, and may be only metastable at normal pressure.", "In our tests on oxides of divalent Mn or Ni, the gap in r²SCAN with a U was mostly too narrow, by up to 1.8 eV.", "r²SCAN+U can choose the wrong magnetic order, or give one to a crystal that really has none."], "structure": {"cell": {"a": 5.021, "c": 14.395}, "sites": [["Mn", "6c", 0, 0, 0.1363], ["Ge", "6c", 0, 0, 0.3427], ["O", "18f", 0.0128, 0.3824, 0.9261]], "relaxed_in": "r²SCAN+U (U = 1.7 eV on Mn)", "starting_structure": "a measured one from the Crystallography Open Database"}, "values": {"barrier_eV": 0.75, "path_crosses_the_crystal": "in the ab plane", "hops_calculated_in_DFT": [{"between": "two O sites", "length_Å": 2.47, "saddle_above_the_lowest_form_eV": 0.43}, {"between": "two O sites", "length_Å": 2.64, "direction": "in the ab plane", "saddle_above_the_lowest_form_eV": 0.75}, {"between": "two O sites", "length_Å": 2.82, "direction": "in the ab plane", "saddle_above_the_lowest_form_eV": 1.04}, {"between": "two O sites", "length_Å": 2.84, "saddle_above_the_lowest_form_eV": 1.33}, {"between": "two O sites", "length_Å": 3.13, "saddle_above_the_lowest_form_eV": 2.03}], "neighbours_of_the_moving_ion": {"at_the_limiting_saddle": "1 Ge at 1.76 Å and 2 Mn at 2.02 to 2.09 Å", "nearest_other_atom_there": "O at 2.48 Å", "nearest_Ge_there_had_they_not_moved": "1.72 Å", "nearest_Ge_when_it_is_on_its_lattice_site": "2 at 1.88 to 1.94 Å"}, "by_the_learned_potential_alone": {"barrier_without_size_correction_eV": null, "energies_along_the_limiting_hop_without_size_correction_eV": [0.01, 0.76, 1.9, 1.41, 0.75, 0.27, 0.03], "limiting_hop_bows_by_Å": 0.2}}, "ground_state": {"method": "r²SCAN+U", "program": "dft", "energy_above_hull_meV_per_atom": 0, "magnetic_order": "antiferromagnetic"}, "notes_on_the_results": {"notes": ["The supercell has 80 atoms and repeats every 10.0 Å, with the crystal's lattice held. The vacancy is made by removing O²⁻, against a uniform background charge, so no polaron goes with it. O has covalent bonds here, so a real vacancy may take a lower charge.", "The barrier isn't corrected for the strain between the defect and its periodic copies, which is often worth 0.1 eV. The potential's correction, from a cell of 320 atoms (15.1 Å), wasn't applied, since the potential misses r²SCAN+U's energy for a form or saddle here by over 0.2 eV. With the larger cell's energies, the potential's own barrier would go from 2.19 to 1.19 eV. No elastic band was run there, and its forms and saddles were only relaxed again, so one of them may have turned into another. By a sum over point charges, the charge's interaction with its copies makes the barrier too high by about 0.6 eV divided by the static permittivity, which wasn't calculated.", "The supercell's net moment is 0.0 μB with the vacancy at rest, and 0.0 at the saddle. Each was started from one pattern of spins, and other states of the spins or orbitals, which weren't searched, could shift the barrier.", "On the potential's vacancy and saddle, r²SCAN+U found forces of 0.67 eV/Å (rms). Relaxing them in r²SCAN+U moved atoms by up to 0.67 Å. That took 8 steps for the vacancy and 8 steps for the saddle.", "Of 11 candidate hops, the potential has a finished band for 8. With no correction for the cell's size, it has the limiting hop's top at 1.90 eV. The lowest hops that this calculation left to the potential are one of 3.27 Å along ⟨1 −1 0⟩, with its top at 3.32 eV; one of 3.24 Å, at 4.38 eV; one of 4.21 Å, at 5.16 eV. Those with no finished band include one of 4.34 Å, whose roughly relaxed middle lies at 5.58 eV.", "No barrier is given for all three directions, since DFT didn't settle the saddle in 10 steps from the learned potential's structure.", "The potential's own barrier has no value, since the top of a hop that may decide the barrier changes from 2.19 to 1.19 eV between supercells of 80 and 320 atoms. Taken as they stand, its energies give 2.19 eV in this supercell. PET-OMat learned the oxides and fluorides of Mn with a Hubbard U. PET-OMat takes no spins as input, and learned mostly from parallel ones."]}, "run_times": {"this_property": ["The learned potential PET-OMat, relaxations and nudged elastic bands for a vacancy's hops, then single points of the smaller cell in MACE-MPA-0 (79 atoms, at least 8 paths, minima and saddles relaxed again with 319 atoms): 27 min on 16 vCPUs (AMD EPYC).", "The learned potential PET-OMat, finite-difference Hessian to precondition DFT's steps, 6 runs (79 atoms): 47 to 68 s each on 4 vCPUs (AMD EPYC), summing to 5.8 min.", "r²SCAN+U single point, 45 runs (79 atoms, 1 k-point, spin-polarised, charged cell): 22 to 59 s each on 4 vCPUs (AMD EPYC), summing to 28 min.", "Together these used 9.5 vCPU-hours."]}}